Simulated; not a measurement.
{"formula": "TiFe14Ga", "space_group": "Cmmm", "property": "electric field gradients and quadrupole couplings", "method": {"name": "r²SCAN", "program": "dft", "known_error": "In our tests on 74 crystals, none a known magnet or with a U, 83 quadrupole couplings lay typically 10% from the measured ones, but small ones can be far off, and in four salts with nearly degenerate d orbitals Fe's Mössbauer splittings were mostly 1.6 to 3 times too large."}, "notes": ["The gradients are for atoms at rest. Vzz is the tensor's principal value of largest size. A coupling is the size of eQVzz/h, for the isotope's tabulated quadrupole moment Q (Stone, IAEA, INDC(NDS)-0833, 2021). A site's number counts its element's sites in the structure's order.", "The gradients are those of the magnetic state, whose order, uneven filling of the orbitals or slight distortion can give a site a gradient or an asymmetry that the structure's symmetry forbids. Where it makes a site's atoms differ, the largest is given. An NQR line leaves out the hyperfine field of that order, which would split it.", "The remaining notes are on the crystal's structure and ground state.", "r²SCAN puts the magnetic metals Cr, Fe and Co too low in energy beside many of their compounds, so one that has been made can seem unstable, most of all where that element is among its competing phases.", "r²SCAN can give a metal moments that are too large, or that the real one lacks, and can choose the wrong order."], "caution": "Some of these results are doubtful; see the notes after them.", "structure": {"cell": {"a": 5.81, "b": 8.154, "c": 8.12}, "sites": [["Ti", "2a", 0, 0, 0], ["Fe", "2c", 0.5, 0, 0.5], ["Fe", "2d", 0, 0, 0.5], ["Fe", "4e", 0.25, 0.25, 0], ["Fe", "4f", 0.25, 0.25, 0.5], ["Fe", "8n", 0, 0.2516, 0.2507], ["Fe", "8o", 0.2491, 0, 0.2576], ["Ga", "2b", 0.5, 0, 0]], "relaxed_in": "r²SCAN", "starting_structure": "a calculated one from the Alexandria database"}, "values": {"sites": {"Ti": {"Vzz_1e21_V_per_m2": 2.89, "asymmetry": 0.22, "isotope": "49Ti", "quadrupole_coupling_size_MHz": 17.3, "highest_NQR_line_MHz": 3.68}, "Fe1": {"Vzz_1e21_V_per_m2": -0.33, "asymmetry": 0.35}, "Fe2": {"Vzz_1e21_V_per_m2": 1.12, "asymmetry": 0.38}, "Fe3": {"Vzz_1e21_V_per_m2": 4.77, "asymmetry": 0.87}, "Fe4": {"Vzz_1e21_V_per_m2": -0.25, "asymmetry": 0.47}, "Fe5": {"Vzz_1e21_V_per_m2": 2.19, "asymmetry": 0.23}, "Fe6": {"Vzz_1e21_V_per_m2": 2.52, "asymmetry": 0.66}, "Ga": {"Vzz_1e21_V_per_m2": 1.72, "asymmetry": 0.7, "Vzz_axis": "along c", "isotope": "69Ga", "quadrupole_coupling_size_MHz": 7.12, "highest_NQR_line_MHz": 3.84}}}, "ground_state": {"method": "r²SCAN", "program": "dft", "energy_above_hull_meV_per_atom": 11, "magnetic_order": "ferrimagnetic"}, "notes_on_the_results": {"notes": ["By Löwdin's projections, Ga's p orbital along the axis of Vzz holds 1.02 electrons, and the two across it 1.02 each on average. These counts move charge from anions to cations, so they compare only between sites with like neighbours, and to about 0.03 electron. In our tests an imbalance of under 0.2 electron followed the gradient poorly.", "At Ti, Fe1, Fe2, Fe3, Fe4, Fe5 and Fe6, a coarser mesh of k-points may change the gradient by up to a quarter, or by 0.04 × 10²¹ V/m² where it is small.", "Where the asymmetry is near 1, Vzz's sign and axis say little."]}, "run_times": {"this_property": ["r²SCAN single point with electric field gradients, 2 runs (16 atoms, spin-polarised): 67 s (500 k-points) and 1.9 min (968 k-points) on 16 vCPUs (AMD EPYC).", "r²SCAN single point (16 atoms, 1,024 k-points, spin-polarised): 2.9 min on 16 vCPUs (AMD EPYC).", "Together these used 95 vCPU-minutes."]}}